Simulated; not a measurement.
{"material": "P6/mmm SrAg₅(10-10) on P6₃/mmc Tl(10-10)", "family": "joints between two conductors", "design": {"substrate": "Tl", "film": "SrAg5", "fit": 1}, "method": "One abrupt interface between two stoichiometric slabs in vacuum, at 0 K, with the film strained to the substrate. Indices are on the axes of each space group's standard setting. Each crystal was relaxed beforehand in r²SCAN+rVV10 in VASP. The learned potential PET-MAD ranked its faces and endings, and with D3 chose the arrangement, and but for magnetic metals and some other magnets set the film's thinning and inner displacements and each slab's far face, which DFT holds as they are. r²SCAN+rVV10 in our DFT code (PAW, 480 eV, dipole correction) relaxed up to 6 Å on each side of the interface, and the same atoms of each slab alone, for up to three pairs of endings. The values are those of the pair with the highest work of separation less the cost of its two cuts, which is the potential's less what the bare slabs gain in DFT.", "check_against_measurements": {"summary": "The works were compared with published values for 30 pairs. The 6 pairs of solid elements, whose values rest on estimated surface energies, were 0.27 J/m² off (root mean square), but the 24 of a metal on a carbide, nitride or boride, mostly measured as liquid drops and then raised by 28% (the median by which the solid metals' calculated surface energies exceed their liquids' measured surface tensions), were 1.3 J/m² too high on average, and their differences hardly beat predicting none (1.15 against 1.26 J/m²). The work functions of 41 faces, nearly all of elements, were 0.31 eV off, and 0.11 eV too low on average. Works between other compounds, and the distance, are unchecked. About a fifth of the library was added after this comparison: most of its magnets, ordered alloys and semimetals, every crystal of over 24 atoms, and those with Pr, Nd or a noble gas.", "properties": {"work of separation": {"bar": "missed, with an error in a change of 1.18 J/m², against a bar of 0.45 and 1.44 for predicting no change", "least_change_taken_as_resolved": "1.45 J/m²"}, "contact potential": {"bar": "missed, with an error in a change of 0.41 eV, against a bar of 0.30 and 0.82 for predicting no change", "least_change_taken_as_resolved": "0.45 eV"}}}, "warnings": ["Nothing tests how far the two crystals would react in time, or whether this interface could be grown. Other faces, endings or oxygen contents can give very different values."], "substrate": {"formula": "Tl", "space_group": "P6_3/mmc", "lattice_lengths_A": [3.499, 3.499, 5.533], "face": "(10-10)", "cells_in_the_ending": 1, "outer_planes_before_relaxing": "Tl, Tl at 1.0 Å", "bare_work_function_eV": 3.58}, "film": {"formula": "SrAg5", "space_group": "P6/mmm", "lattice_lengths_A": [5.697, 5.697, 4.548], "face": "(10-10)", "cells_in_the_ending": 1, "outer_planes_before_relaxing": "Ag, Ag₂ at 0.8 Å, Ag at 1.6 Å", "on_the_relaxed_bare_face": "each element's outermost atom lies at a depth of 0.0 Å for Ag and 3.1 Å for Sr", "note": "The lattice lengths are the unstrained crystal's, and the bare levels the strained film's.", "bare_work_function_eV": 4.26}, "fit": "3 cells of SrAg₅(10-10) on 4 of Tl(10-10), with [1-210] along [0001], in 77.4 Å² and 86 atoms; the film is strained by +2.6% and −2.9% in the plane and +0.2% along its normal", "values": {"work_of_separation_J_per_m2": 1.26, "shortest_distance_across_A": 2.89, "contact_potential_eV": 0.68}, "standard_errors": {}, "definitions": {"work_of_separation_J_per_m2": "The energy to part the interface into two relaxed slabs, with the film still strained.", "shortest_distance_across_A": "The shortest distance between an atom of the substrate and one of the film.", "contact_potential_eV": "The film's work function less the substrate's, on the bare faces that join."}, "search": ["the learned potential PET-MAD, with D3's dispersion, relaxed 32 placings of 2 pairs of endings, and has a work of separation of 1.35 J/m² for this one", "Tl ends, before relaxing and in one cell of its face, in Tl, Tl at 1.0 Å", "SrAg₅ ends, before relaxing and in one cell of its face, in Ag, Ag₂ at 0.8 Å, Ag at 1.6 Å"], "other_endings": ["in the same DFT with SrAg₅ ending in SrAg, Ag at 1.6 Å, Ag₂ at 2.5 Å, which ranks 0.13 J/m² behind: contact potential −0.51 eV and work of separation 1.13 J/m², with a bare work function of 3.07 eV for SrAg₅ and Ag–Tl nearest across (its joined cell's furthest atom, of Tl, moved 0.39 Å)"], "bonding": "shortest distance across 2.89 Å (Ag–Tl, the film's atom first); contacts within 1.17 times their covalent radii and 0.7 Å of both atoms' shortest: Ag–Tl 24.5 per nm² at 2.89–3.35 Å", "structure": {"cell_A": [[0.0, 5.533, 0.0], [-13.995, 0.0, 0.0], [0.0, 0.0, 38.4]], "symbols": "Tl Tl Tl Tl Tl Tl Tl Tl Tl Tl Tl Tl Tl Tl Tl Tl Tl Tl Tl Tl Tl Tl Tl Tl Tl Tl Tl Tl Tl Tl Tl Tl Sr Ag Ag Ag Ag Ag Sr Ag Ag Ag Ag Ag Sr Ag Ag Ag Ag Ag Sr Ag Ag Ag Ag Ag Sr Ag Ag Ag Ag Ag Sr Ag Ag Ag Ag Ag Sr Ag Ag Ag Ag Ag Sr Ag Ag Ag Ag Ag Sr Ag Ag Ag Ag Ag", "substrate_atoms": 32, "positions_from_the_learned_potential_A": [[-8.76, 4.15, 6.88], [-10.52, 1.39, 7.82], [-7.01, 4.15, 9.89], [-8.76, 1.39, 10.84], [-8.44, 4.17, 12.83], [-10.39, 1.39, 13.77], [-6.65, 4.2, 16.09], [-8.53, 1.43, 17.02], [-5.26, 4.15, 6.88], [-7.02, 1.39, 7.82], [-3.51, 4.15, 9.89], [-5.26, 1.39, 10.84], [-5.03, 4.17, 12.94], [-6.89, 1.42, 14.05], [-2.85, 4.21, 16.15], [-4.86, 1.45, 17.08], [-1.76, 4.15, 6.88], [-3.52, 1.39, 7.82], [-0.01, 4.15, 9.89], [-1.76, 1.39, 10.84], [-1.64, 4.16, 12.9], [-3.43, 1.41, 14.08], [-13.38, 4.16, 15.73], [-1.14, 1.45, 17.03], [-12.26, 4.15, 6.88], [-0.02, 1.39, 7.82], [-10.51, 4.15, 9.89], [-12.26, 1.39, 10.84], [-12.07, 4.16, 12.77], [-13.97, 1.4, 13.86], [-10.04, 4.15, 15.65], [-11.81, 1.37, 16.77], [-0.19, 4.26, 31.52], [-2.53, 1.5, 31.52], [-0.2, 1.5, 29.89], [-2.53, 2.88, 29.1], [-2.53, 0.1, 29.1], [-0.2, 4.26, 28.28], [-0.19, 1.49, 26.65], [-2.52, 4.26, 26.65], [-0.19, 4.26, 25.0], [-2.52, 0.11, 24.18], [-2.52, 2.88, 24.18], [-0.19, 1.49, 23.36], [-0.15, 4.25, 21.73], [-2.51, 1.49, 21.74], [-0.19, 1.49, 20.02], [-2.54, 2.9, 19.32], [-2.55, 0.07, 19.33], [-0.21, 4.26, 18.49], [-4.86, 4.26, 31.52], [-7.19, 1.5, 31.52], [-4.86, 1.5, 29.89], [-7.19, 2.88, 29.1], [-7.19, 0.1, 29.1], [-4.86, 4.26, 28.28], [-4.86, 1.49, 26.65], [-7.19, 4.26, 26.65], [-4.86, 4.26, 25.0], [-7.19, 0.11, 24.18], [-7.19, 2.88, 24.18], [-4.86, 1.49, 23.36], [-4.85, 4.26, 21.74], [-7.2, 1.5, 21.73], [-4.86, 1.5, 20.1], [-7.17, 2.89, 19.29], [-7.15, 0.06, 19.33], [-4.85, 4.23, 18.45], [-9.52, 4.26, 31.52], [-11.86, 1.5, 31.52], [-9.53, 1.5, 29.89], [-11.86, 2.88, 29.1], [-11.86, 0.1, 29.1], [-9.53, 4.26, 28.28], [-9.52, 1.49, 26.65], [-11.86, 4.26, 26.65], [-9.52, 4.26, 25.0], [-11.86, 0.11, 24.18], [-11.86, 2.88, 24.18], [-9.52, 1.49, 23.36], [-9.52, 4.25, 21.73], [-11.85, 1.5, 21.73], [-9.53, 1.49, 20.01], [-11.86, 2.89, 19.28], [-11.86, 0.04, 19.35], [-9.51, 4.25, 18.48]], "relaxed_positions_A": [[-8.76, 4.15, 6.88], [-10.52, 1.39, 7.82], [-7.01, 4.15, 9.89], [-8.76, 1.39, 10.84], [-8.46, 4.16, 12.86], [-10.33, 1.4, 13.78], [-6.84, 4.19, 16.1], [-8.65, 1.43, 16.95], [-5.26, 4.15, 6.88], [-7.02, 1.39, 7.82], [-3.51, 4.15, 9.89], [-5.26, 1.39, 10.84], [-5.07, 4.17, 12.93], [-6.84, 1.41, 14.02], [-2.98, 4.19, 16.1], [-4.95, 1.44, 16.99], [-1.76, 4.15, 6.88], [-3.52, 1.39, 7.82], [-0.01, 4.15, 9.89], [-1.76, 1.39, 10.84], [-1.67, 4.16, 12.86], [-3.35, 1.41, 14.02], [-13.58, 4.17, 15.64], [-1.24, 1.43, 16.96], [-12.26, 4.15, 6.88], [-0.02, 1.39, 7.82], [-10.51, 4.15, 9.89], [-12.26, 1.39, 10.84], [-12.06, 4.16, 12.76], [-13.88, 1.4, 13.79], [-10.27, 4.17, 15.65], [-11.96, 1.4, 16.72], [-0.19, 4.25, 31.5], [-2.53, 1.49, 31.51], [-0.2, 1.49, 29.87], [-2.53, 2.87, 29.09], [-2.53, 0.09, 29.09], [-0.2, 4.25, 28.27], [-0.19, 1.49, 26.63], [-2.52, 4.25, 26.63], [-0.19, 4.25, 24.98], [-2.52, 0.1, 24.16], [-2.52, 2.87, 24.16], [-0.19, 1.49, 23.34], [-0.19, 4.25, 21.67], [-2.51, 1.49, 21.72], [-0.19, 1.48, 19.93], [-2.54, 2.89, 19.31], [-2.55, 0.05, 19.33], [-0.2, 4.24, 18.46], [-4.86, 4.25, 31.5], [-7.19, 1.49, 31.51], [-4.87, 1.49, 29.87], [-7.19, 2.87, 29.09], [-7.19, 0.09, 29.09], [-4.86, 4.25, 28.27], [-4.86, 1.49, 26.63], [-7.19, 4.25, 26.63], [-4.86, 4.25, 24.98], [-7.19, 0.1, 24.16], [-7.19, 2.87, 24.16], [-4.86, 1.49, 23.34], [-4.85, 4.25, 21.68], [-7.2, 1.49, 21.71], [-4.86, 1.49, 20.02], [-7.18, 2.89, 19.3], [-7.17, 0.06, 19.31], [-4.86, 4.23, 18.43], [-9.52, 4.25, 31.5], [-11.86, 1.49, 31.51], [-9.53, 1.49, 29.87], [-11.86, 2.87, 29.09], [-11.86, 0.09, 29.09], [-9.53, 4.25, 28.27], [-9.52, 1.49, 26.63], [-11.86, 4.25, 26.63], [-9.52, 4.25, 24.98], [-11.86, 0.1, 24.16], [-11.86, 2.87, 24.16], [-9.52, 1.49, 23.34], [-9.52, 4.25, 21.67], [-11.85, 1.49, 21.72], [-9.52, 1.48, 19.95], [-11.86, 2.89, 19.3], [-11.85, 0.04, 19.34], [-9.52, 4.24, 18.45]], "largest_force_eV_per_A": 0.026}, "run_times": ["structure search with the learned potential PET-MAD and D3 (86 atoms): 121 s on 16 vCPUs (AMD EPYC).", "r²SCAN+rVV10 relaxation of a slab in our DFT code, 5 runs (32 to 86 atoms): 85 to 398 s each on 16 vCPUs (Intel Xeon).", "r²SCAN+rVV10 single point of a slab in our DFT code, 5 runs (32 to 86 atoms): 41 to 279 s each on 16 vCPUs (Intel Xeon)."]}